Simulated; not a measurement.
{"series": "Defects on O's site in ZnO, at a charge of 0, as scatterers of heat", "what_changes": "the guest", "about": "These values are gathered from the members' own records, and the series may have further members that aren't given here. A pair of members is compared in the methods that have both. The methods disagree on it if two put it in opposite orders, each by more than any stated margin, and it's otherwise too close to tell if one is within that margin. Signs are counted likewise. A percentage is null where the mean size is within the margin. Agreement between methods doesn't show that they're right.", "quantities": [{"quantity": "the thermal resistivity that 1e20 defects per cm³ add at 300 K, in m K/kW", "methods_and_checks": ["Each value is from VASP's force constants in that method, our T-matrix for one defect, and phono3py's Boltzmann equation, with our own sum over the three lowest branches. HSE06 and PBEsol take part of their force constants from r²SCAN, so the three aren't independent. Scattering by free carriers is left out, and for dopants that give them the measured added resistivity is typically four times r²SCAN's. For other impurities r²SCAN's is typically off by a factor of 1.6, either way. Both missed our pass mark of 1.5. Defects nearly always lower the conductivity, so the tally of signs says little here."], "members": [{"member": "a vacancy", "r²SCAN": 10.3, "HSE06": 9.7, "PBEsol": 10.5}, {"member": "C", "r²SCAN": 7.71, "HSE06": 12.9, "PBEsol": 6.12}, {"member": "N", "r²SCAN": 3.43, "HSE06": 9.38, "PBEsol": 2.81}, {"member": "P", "r²SCAN": 15.9, "HSE06": 17.1, "PBEsol": 15.6}, {"member": "S", "r²SCAN": 5.18, "HSE06": 4.63, "PBEsol": 5.48}, {"member": "As", "r²SCAN": 22.3, "HSE06": 23.4, "PBEsol": 23.6}, {"member": "Se", "r²SCAN": 12.2, "HSE06": 11.2, "PBEsol": 13.2}], "agreement": {"all methods": {"on_each_member's_sign": {"agree": 7, "disagree": 0}, "on_each_pair's_order": {"agree": 18, "disagree": 3}}, "HSE06 against r²SCAN": {"on_each_member's_sign": {"agree": 7, "disagree": 0}, "on_each_pair's_order": {"agree": 18, "disagree": 3}, "mean_difference": 1.61, "mean_absolute_difference_as_percent_of_the_mean_size": 20.2, "mean_absolute_difference_in_changes_between_members_as_percent_of_their_mean_size": 41.4}, "PBEsol against r²SCAN": {"on_each_member's_sign": {"agree": 7, "disagree": 0}, "on_each_pair's_order": {"agree": 21, "disagree": 0}, "mean_difference": 0.0414, "mean_absolute_difference_as_percent_of_the_mean_size": 6.9, "mean_absolute_difference_in_changes_between_members_as_percent_of_their_mean_size": 15.2}}}, {"quantity": "the fall in the conductivity, as a mean over directions, at 300 K with 1e20 defects per cm³, in per cent", "methods_and_checks": ["Each value is from VASP's force constants in that method, our T-matrix for one defect, and phono3py's Boltzmann equation, with our own sum over the three lowest branches. HSE06 and PBEsol take part of their force constants from r²SCAN, so the three aren't independent. Scattering by free carriers is left out, and for dopants that give them the measured added resistivity is typically four times r²SCAN's. For other impurities r²SCAN's is typically off by a factor of 1.6, either way. Both missed our pass mark of 1.5. Defects nearly always lower the conductivity, so the tally of signs says little here."], "members": [{"member": "a vacancy", "r²SCAN": 32.0, "HSE06": 33.3, "PBEsol": 31.6}, {"member": "C", "r²SCAN": 26.0, "HSE06": 39.9, "PBEsol": 21.2}, {"member": "N", "r²SCAN": 13.5, "HSE06": 32.6, "PBEsol": 11.0}, {"member": "P", "r²SCAN": 42.0, "HSE06": 46.9, "PBEsol": 40.7}, {"member": "S", "r²SCAN": 19.1, "HSE06": 19.3, "PBEsol": 19.4}, {"member": "As", "r²SCAN": 50.5, "HSE06": 54.7, "PBEsol": 50.9}, {"member": "Se", "r²SCAN": 35.8, "HSE06": 36.6, "PBEsol": 36.7}], "agreement": {"margin": 1.0, "all methods": {"on_each_member's_sign": {"agree": 7, "disagree": 0}, "on_each_pair's_order": {"agree": 17, "disagree": 3, "too_close_to_tell": 1}}, "HSE06 against r²SCAN": {"on_each_member's_sign": {"agree": 7, "disagree": 0}, "on_each_pair's_order": {"agree": 17, "disagree": 3, "too_close_to_tell": 1}, "mean_difference": 6.34, "mean_absolute_difference_as_percent_of_the_mean_size": 20.3, "mean_absolute_difference_in_changes_between_members_as_percent_of_their_mean_size": 51.9}, "PBEsol against r²SCAN": {"on_each_member's_sign": {"agree": 7, "disagree": 0}, "on_each_pair's_order": {"agree": 21, "disagree": 0}, "mean_difference": -1.06, "mean_absolute_difference_as_percent_of_the_mean_size": 4.8, "mean_absolute_difference_in_changes_between_members_as_percent_of_their_mean_size": 14.7}}}, {"quantity": "the guest's mean stiffness against being moved alone, as a change in per cent from that of the atom that it replaces", "methods_and_checks": ["Each value is from VASP's force constants in that method, our T-matrix for one defect, and phono3py's Boltzmann equation, with our own sum over the three lowest branches. HSE06 and PBEsol take part of their force constants from r²SCAN, so the three aren't independent. Scattering by free carriers is left out, and for dopants that give them the measured added resistivity is typically four times r²SCAN's. For other impurities r²SCAN's is typically off by a factor of 1.6, either way. Both missed our pass mark of 1.5."], "members": [{"member": "C", "r²SCAN": -20.0, "HSE06": -30.0, "PBEsol": -11.0}, {"member": "N", "r²SCAN": -3.0, "HSE06": -22.0, "PBEsol": 13.0}, {"member": "P", "r²SCAN": -5.0, "HSE06": -12.0, "PBEsol": -2.0}, {"member": "S", "r²SCAN": 4.0, "HSE06": 3.0, "PBEsol": 5.0}, {"member": "As", "r²SCAN": -7.0, "HSE06": -12.0, "PBEsol": -7.0}, {"member": "Se", "r²SCAN": 3.0, "HSE06": 3.0, "PBEsol": 3.0}], "agreement": {"margin": 2.0, "all methods": {"on_each_member's_sign": {"agree": 4, "disagree": 1, "too_close_to_tell": 1}, "on_each_pair's_order": {"agree": 9, "disagree": 4, "too_close_to_tell": 2}}, "HSE06 against r²SCAN": {"on_each_member's_sign": {"agree": 6, "disagree": 0}, "on_each_pair's_order": {"agree": 11, "disagree": 1, "too_close_to_tell": 3}, "mean_difference": -7.0, "mean_absolute_difference_as_percent_of_the_mean_size": 100.0, "mean_absolute_difference_in_changes_between_members_as_percent_of_their_mean_size": 81.6}, "PBEsol against r²SCAN": {"on_each_member's_sign": {"agree": 4, "disagree": 1, "too_close_to_tell": 1}, "on_each_pair's_order": {"agree": 10, "disagree": 2, "too_close_to_tell": 3}, "mean_difference": 4.83, "mean_absolute_difference_as_percent_of_the_mean_size": 69.0, "mean_absolute_difference_in_changes_between_members_as_percent_of_their_mean_size": 71.7}}}]}